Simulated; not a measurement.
{"step": "Rh(C2H4)(acac)* → Rh(C2H4)* + acac*", "abbreviations": {"acac": "acetylacetonate, C5H7O2"}, "face": "Rh(111)", "about": "Part of a network of reactions for the thermal atomic layer deposition of Rh on itself. The slab was cut from the crystal at rev-vdW-DF2's lattice (a = 3.811 Å), and is 6.6 Å thick, with its lowest 50% of atoms held. In rev-vdW-DF2's tests of this slab with Cl, CO and an adatom, a finer k-mesh than the energies' moved an energy of adsorption by up to 0.01 eV (0.6%), a wider cell (where the site was the same) by 0.04 eV (2.1%), and more held layers by 0.06 eV (3.0%), where the percentages are of those energies' mean size. The clean slab has no moment in rev-vdW-DF2, but r²SCAN+rVV10 has a magnetic state that is 3 meV an atom lower, which isn't used.", "method": "Plane-wave PAW DFT in our DFT code. rev-vdW-DF2 made the structures and vibrations, from starts that learned potentials proposed, and r²SCAN+rVV10, optB88-vdW and RPBE are single points on those structures. optB88-vdW is close kin to rev-vdW-DF2, so their agreement shows little, and RPBE has no dispersion, so it binds large fragments too weakly. A star marks what is adsorbed. Each fragment is alone in its cell on a clean face, where a film that grows is crowded and rough. Energies are electronic, with no zero-point energy unless they say so. The slab is Rh100, with its lowest 50 atoms held, in a cell of 1.57 nm² by 25 Å, with a dipole correction. Its k-mesh is 2×2 shifted for structures and 3×3 for energies, which are extrapolated from a Gaussian smearing of 0.2 eV. Each energy had a search for lower electronic states. rev-vdW-DF2's also tested for a magnet, and the other methods have spin only where it found one. Wavenumbers are with the slab held still, so by the reduced mass the stretch of a bond to one of its atoms is too low, by up to about half where that atom is much the lighter. Reactants and products are each at their lowest found, and apart, from runs that aren't among those timed here. Atoms count as bonded within 1.22 times the sum of their covalent radii plus 0.1 Å, and hollows of different stacking aren't told apart.", "search": "The learned potential PET-MAD began 32 scans, and refined the lowest, which it also tried at 24 other places. Another learned potential climbed from 32 copies of the lowest tops. DFT tried 3 of the lowest paths, and a lower one may exist. Moves between sites and conformers are taken to be faster than the step. One calculator jumped between all these structures, which is the likely cause of any warning on its trajectory's energy.", "known_errors": ["Against 15 barriers of small molecules on Ru, Rh, Ir and NiAl, derived from measurements (three are those of functionals that match molecular beams, one of them RPBE), the mean absolute error was 0.41 eV (46% of the mean size) in rev-vdW-DF2, 0.50 (55%) in r²SCAN+rVV10, 0.35 (39%) in optB88-vdW and 0.16 (18%) in RPBE. On average rev-vdW-DF2 put the 7 from the gas 0.56 eV (77%) too low, the 5 splittings on the surface 0.29 eV (31%) too low and the 3 recombinations 0.28 eV (22%) too high. In rev-vdW-DF2, 29 differences between them of over 0.2 eV (0.87 on average) were 58% off, and 86% had the right sign. So rev-vdW-DF2 missed our pass mark (0.2 eV and 25%, with differences under 50% off and 85% right in sign). RPBE met it. Trends between faces are barely tested. No measured case had a halogen, a precursor or a large ligand, or was on Mo or a silicide.", "In all 26 whole reactions that were checked against tabulated enthalpies (of metal halides, carbonyls and RuO₄), all four methods put the way from the gaseous precursor to the film too far uphill, by a mean 1.6 to 1.9 eV a molecule (47% to 57% of the mean size). Their spread doesn't show this error, and how it's shared among the steps is unknown.", "A random 162 steps were searched again on PET-MAD alone, about three times as hard and from another seed. In rev-vdW-DF2 its top was over 0.1 eV lower (about 14% of a typical barrier) in 24, and that much higher in 11. Only 10 of the lower ones were converged saddles that lead to the products, and those were at most 0.5 eV lower.", "As a test of the program alone, VASP made r²SCAN+rVV10 single points on the same structures for 1099 steps of smaller fragments without spin. Its barriers differed from our DFT code's by a mean 0.004 eV (0.6% of their mean size), and by at most 0.03."], "outcome": "The top is a saddle that was converged on DFT's forces, with a negative curvature along its mode. DFT relaxations from its two sides gave the structures before and after it. Those could stop at 0.05 eV/Å, so either may be a shelf and no true minimum.", "top_above_the_reactants_eV": {"rev-vdW-DF2": 0.27, "r²SCAN+rVV10": 0.31, "optB88-vdW": 0.28, "RPBE": 0.1, "range": "0.21 eV, 88% of their mean size (0.04 eV without RPBE)"}, "reaction_energy_eV": {"rev-vdW-DF2": 0.02, "r²SCAN+rVV10": 0.08, "optB88-vdW": 0.04, "RPBE": -0.2, "range": "0.28 eV, of values near zero (0.06 eV without RPBE)", "signs": "differ, but only by RPBE's"}, "rates": {"about": "By transition-state theory, at kT/h over the highest in free energy of the top and the two sides, with no tunnelling, diffusion or count of equivalent paths. Where two fragments meet, a constant is per site, and is to be multiplied by both coverages. The adsorbate's atoms vibrate harmonically on a rigid slab, with imaginary modes and those under 50 cm⁻¹ raised to that, which understates the entropy of what is loosely bound.", "°C": [200, 300, 400], "forward": {"rev-vdW-DF2_zero_point_change_to_the_top_eV": -0.01, "rev-vdW-DF2_prefactor_over_the_top_at_300_°C_per_s": "8.4e+12", "log10_rate_constant_per_s": {"rev-vdW-DF2": [10.1, 10.6, 11.0], "r²SCAN+rVV10": [9.6, 10.2, 10.7], "optB88-vdW": [10.0, 10.5, 10.9], "RPBE": [11.9, 12.1, 12.2], "range": [2.3, 1.9, 1.5], "range_without_RPBE": [0.5, 0.4, 0.3]}}, "backward": {"rev-vdW-DF2_zero_point_change_to_the_top_eV": -0.02, "rev-vdW-DF2_prefactor_over_the_top_at_300_°C_per_s": "4.1e+12", "log10_rate_constant_per_s": {"rev-vdW-DF2": [10.1, 10.6, 10.9], "r²SCAN+rVV10": [10.3, 10.7, 11.0], "optB88-vdW": [10.2, 10.7, 11.0], "RPBE": [9.5, 10.1, 10.4], "range": [0.8, 0.6, 0.6], "range_without_RPBE": [0.2, 0.1, 0.1]}}}, "in_rev-vdW-DF2": {"apart": {"Rh(C2H4)(acac)*": "Rh to 3 Rh; C to 1 Rh (×3); O to 1 Rh", "Rh(C2H4)*": "Rh to 3 Rh", "acac*": "C to 1 Rh (×3); O to 2 Rh; O to 1 Rh"}, "along_the_path": {"before": {"eV_against_the_top_on_the_structures_mesh": -0.21, "parting_Rh1–O21_Å": 2.3, "bonded": "Rh to 3 Rh; C to 1 Rh (×3); O to 1 Rh (×2)"}, "top": {"eV_against_the_top_on_the_structures_mesh": 0.0, "parting_Rh1–O21_Å": 3.04, "bonded": "Rh to 4 Rh; C to 1 Rh (×3); O to 2 Rh; O to 1 Rh"}, "after": {"eV_against_the_top_on_the_structures_mesh": -0.15, "parting_Rh1–O21_Å": 4.08, "bonded": "Rh to 3 Rh; C to 1 Rh (×3); O to 2 Rh (×2)"}}, "at_the_top": {"bonds_to_the_slab_Å": {"Rh1–Rh(s)": [2.45, 2.45, 2.93, 3.03], "C12–Rh(s)": [2.15], "O13–Rh(s)": [2.1, 2.35], "C14–Rh(s)": [2.2], "C16–Rh(s)": [2.23], "O21–Rh(s)": [2.09]}, "own_bonds_Å": {"Rh1–C2": 2.15, "Rh1–C5": 2.11, "C2–C5": 1.41, "C8–C12": 1.51, "C12–O13": 1.36, "C12–C14": 1.48, "C14–C16": 1.46, "C16–C17": 1.51, "C16–O21": 1.33}, "bader_charge_e": -0.62, "bader_charges_e": {"Rh1": 0.2, "C2": -0.1, "C5": -0.13, "C8": 0.03, "C12": 0.51, "O13": -0.96, "C14": -0.1, "C16": 0.6, "C17": 0.02, "O21": -1.01}, "work_function_eV": {"clean": 5.42, "with_it": 4.64}, "d_band_centre_of_the_bonded_atoms_when_clean_eV": -1.77, "largest_move_of_a_slab_atom_Å": 0.16, "wavenumbers_cm-1": "74i 39 60 65 73 100 128 141 154 158 177 199 223 224 280 289 308 365 381 409 412 466 504 563 578 609 784 791 835 856 878 887 925 936 978 985 987 1090 1147 1180 1200 1207 1251 1338 1339 1377 1395 1404 1408 1413 1417 1474 2879 2908 2942 2981 2999 3018 3019 3022 3035 3075 3103", "structure_Å": "Rh1 0.00 0.00 1.96; C2 1.51 0.84 3.23; H3 2.46 0.31 3.10; H4 1.57 1.92 3.09; C5 0.47 0.27 3.99; H6 -0.31 0.90 4.44; H7 0.58 -0.72 4.44; C8 -6.13 -4.11 3.03; H9 -6.35 -5.14 2.73; H10 -5.66 -4.13 4.03; H11 -7.07 -3.54 3.09; C12 -5.17 -3.48 2.04; O13 -4.09 -4.26 1.77; C14 -5.00 -2.01 2.14; H15 -5.88 -1.54 2.59; C16 -3.82 -1.17 2.21; C17 -3.93 0.13 2.98; H18 -4.96 0.53 2.99; H19 -3.26 0.90 2.54; H20 -3.60 -0.05 4.02; O21 -2.57 -1.61 2.05; Rh(s) -1.95 -1.15 0.10; Rh(s) 0.83 -1.22 0.00; Rh(s) -0.64 1.33 0.01; Rh(s) 2.04 1.17 0.05; Rh(s) -6.02 -3.45 0.07; Rh(s) -4.62 -5.79 0.06; Rh(s) -3.23 -3.52 0.00; Rh(s) -4.67 -1.11 0.16"}}, "notes": ["Whatever has over nine atoms other than H is in a wider cell than the rest. Each energy is taken against its own cell's clean slab."], "run_times": ["a search for a fragment's poses with the learned potential PET-MAD (121 atoms): 1,109 s on 16 vCPUs (AMD EPYC).", "a search for a step's saddles with the learned potential PET-MAD (121 atoms): 3,484 s on 16 vCPUs (AMD EPYC).", "rev-vdW-DF2 search for a saddle and its ends in our DFT code, with the learned potential PET-MAD choosing the steps, 2 runs (121 atoms): 1,399 to 2,909 s each on 16 vCPUs (AMD EPYC).", "rev-vdW-DF2 relaxation of a slab in our DFT code (100 atoms): 59 s on 16 vCPUs (AMD EPYC).", "rev-vdW-DF2 single point on a slab in our DFT code, with a search for lower electronic states, 3 runs (100 to 121 atoms): 37 to 1,745 s each on 16 vCPUs (AMD EPYC).", "r²SCAN+rVV10 single point on a slab in our DFT code, with a search for lower electronic states, 2 runs (100 to 121 atoms): 352 to 585 s each on 16 vCPUs (AMD EPYC).", "optB88-vdW single point on a slab in our DFT code, with a search for lower electronic states, 2 runs (100 to 121 atoms): 75 to 200 s each on 16 vCPUs (AMD EPYC).", "RPBE single point on a slab in our DFT code, with a search for lower electronic states, 2 runs (100 to 121 atoms): 57 to 153 s each on 16 vCPUs (AMD EPYC).", "searches for saddles and their ends with a learned potential, and not DFT (121 atoms): 29 s on one shared H100.", "rev-vdW-DF2 force constants of an adsorbate by finite differences in our DFT code, 4 runs (121 atoms): 1,019 to 1,752 s each on 16 vCPUs (AMD EPYC)."]}